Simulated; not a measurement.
{"formula": "Y2ScSb2", "space_group": "P4/mbm", "property": "plasma frequency and Fermi velocity", "method": {"name": "r²SCAN+rVV10", "program": "The DFT code and BoltzTraP2 26.3.1", "known_error": "In our tests on 28 metals, its plasma frequencies missed the measured ones by 13% in the median and were mostly too high, most of all in the magnets Fe and FeSn, at 1.7 and 2.6 times the measured."}, "notes": ["BoltzTraP2 interpolated the bands from 90 irreducible k-points. The sums over the Fermi surface are at 300 K, without spin–orbit coupling. The plasma frequency is Drude's, unscreened. All electrons are taken to have one mean free path λ, which isn't calculated. Correlations that make electrons heavier are left out.", "These are the figures of the magnetic order that is given, and can change much with that order."], "caution": "The crystal's structure or ground state is in some doubt; see the notes after the results.", "structure": {"cell": {"a": 7.928, "c": 4.212}, "sites": [["Y", "4g", 0.1547, 0.6547, 0], ["Sc", "2b", 0, 0, 0.5], ["Sb", "4h", 0.3487, 0.8487, 0.5]], "relaxed_in": "r²SCAN+rVV10", "starting_structure": "a calculated one from the Alexandria database"}, "values": {"plasma_frequency_eV": 1.77, "rms_fermi_velocity_1e5_m_per_s": 2.38, "resistivity_times_mean_free_path_1e-16_ohm_m2": 41.1, "lowest_plasma_frequency_eV": 1.75, "highest_plasma_frequency_eV": 1.81, "resistivity_times_mean_free_path_along_best_axis_1e-16_ohm_m2": 34.3, "resistivity_times_mean_free_path_along_worst_axis_1e-16_ohm_m2": 45.7, "spin_polarisation_of_current_percent": 67}, "ground_state": {"method": "r²SCAN+rVV10", "program": "dft", "energy_above_hull_meV_per_atom": 80, "magnetic_order": "ferromagnetic"}, "notes_on_the_results": {"notes": ["The plasma frequency is 1.75 eV in the ab plane and 1.81 along c, with a root mean square of 1.77.", "The resistivity times λ is 45.7 × 10⁻¹⁶ Ω m² in the ab plane and 34.3 along c, with a harmonic mean of 41.1.", "The mean plasma frequency is 1.62 eV for the majority spin and 0.72 eV for the minority spin, which add in squares. In these sums the two spins have 0.47 and 0.09 states per eV and atom, with root-mean-square velocities of 2.37 and 2.43 × 10⁵ m/s. With one relaxation time, the current's spin polarisation is 67%, in favour of the majority spin.", "The remaining notes are on the crystal's structure and ground state.", "DFT often gives a metal weak moments that the real one lacks, so this one's may not be real."]}, "run_times": {"this_property": ["r²SCAN+rVV10 single point with band energies, 3 runs (10 atoms, 350 k-points, spin-polarised): from 15 s (bands at 42 k-points) to 25 s (bands at 90 k-points) on 16 vCPUs (AMD EPYC), summing to 60 s.", "BoltzTraP2, band interpolation and Boltzmann transport, 2 runs (10 atoms, 11 bands): 3 s (42 irreducible k-points) and 3 s (90 irreducible k-points) on 4 vCPUs (AMD EPYC).", "Together these used 16 vCPU-minutes."]}}